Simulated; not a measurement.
{"formula": "Ba2Ga3Al6", "space_group": "P-62m", "property": "plasma frequency and Fermi velocity", "method": {"name": "r²SCAN", "program": "The DFT code and BoltzTraP2 26.3.1", "known_error": "In our tests on 28 metals, its plasma frequencies missed the measured ones by 13% in the median and were mostly too high, most of all in the magnets Fe and FeSn, at 1.7 and 2.6 times the measured."}, "notes": ["BoltzTraP2 interpolated the bands from 480 irreducible k-points. The sums over the Fermi surface are at 300 K, without spin–orbit coupling. The plasma frequency is Drude's, unscreened. All electrons are taken to have one mean free path λ, which isn't calculated. Correlations that make electrons heavier are left out."], "values": {"plasma_frequency_eV": 3.39, "rms_fermi_velocity_1e5_m_per_s": 5.85, "resistivity_times_mean_free_path_1e-16_ohm_m2": 26.1, "lowest_plasma_frequency_eV": 3.32, "highest_plasma_frequency_eV": 3.53, "resistivity_times_mean_free_path_along_best_axis_1e-16_ohm_m2": 23.4, "resistivity_times_mean_free_path_along_worst_axis_1e-16_ohm_m2": 27.8}, "structure": {"cell": {"a": 8.043, "c": 4.412}, "sites": [["Ba", "2c", "1/3", "2/3", 0], ["Ga", "3g", 0.3624, 0, 0.5], ["Al", "3f", 0.1877, 0, 0], ["Al", "3g", 0.7071, 0, 0.5]], "relaxed_in": "r²SCAN", "starting_structure": "a calculated one from the Alexandria database"}, "ground_state": {"method": "r²SCAN", "program": "dft", "energy_above_hull_meV_per_atom": 56, "magnetic_order": "none"}, "notes_on_the_results": {"notes": ["The plasma frequency is 3.32 eV in the ab plane and 3.53 along c, with a root mean square of 3.39. On their own k-mesh, these sums have 0.29 states per eV and atom at the Fermi level.", "The resistivity times λ is 27.8 × 10⁻¹⁶ Ω m² in the ab plane and 23.4 along c, with a harmonic mean of 26.1."]}, "run_times": {"this_property": ["r²SCAN single point with band energies (11 atoms, 225 k-points, bands at 42 k-points): 16 s on 4 vCPUs (AMD EPYC).", "r²SCAN single point with band energies, 6 runs (11 atoms, 225 k-points): from 7 s (bands at 80 k-points) to 20 s (bands at 320 k-points) on 16 vCPUs (AMD EPYC), summing to 77 s.", "BoltzTraP2, band interpolation and Boltzmann transport, 4 runs (11 atoms, 6 bands): from 5 s (42 irreducible k-points) to 7 s (209 irreducible k-points) on 4 vCPUs (AMD EPYC), summing to 23 s.", "Together these used 23 vCPU-minutes."]}}